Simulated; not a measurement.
{"formula": "K3TlY2O6", "space_group": "C2/m", "property": "orbital make-up of the electronic states", "method": {"name": "r²SCAN, with Löwdin's projections of the states", "program": "our DFT code", "known_error": "In our tests on 61 crystals, our DFT code and VASP agreed within 0.05 eV on a centre and 1 point on a share nine times in ten, but another choice of orbitals often changes a share by 10 to 60% of itself, and typically moves a centre by 0.1 eV, or by 0.3 for an early metal's d and 0.7 for a metal's p."}, "notes": ["Our DFT code projects the states on free atoms' orbitals, made orthogonal by Löwdin's method, and our own script averages over energy, so counts and shares are approximate.", "A shell's centre is the mean energy of the middle 80% of its filled states, over all its element's atoms, and its marks are the means around their 10% and 90% points. Its count includes its share of the bonds, so a formally empty shell has one too.", "What a shell has below the lowest energy that is counted, as in the 2s bands of N, O and F, is left out, so its count can be short.", "Energies are from the valence-band top, and states are counted down to −12 eV, or −17 for K 3p and Tl 6s. A shell may have gaps between its marks, so its centre is a mean and needn't be a level. Weight in a distant band can pull a mark far out, and the centre too.", "The shares of the highest filled and the lowest empty state are means over any states that are degenerate with them. Those within 0.3 eV can differ, since a flatter band nearby can outweigh that state.", "The rest of the states lies in shells that aren't named, such as most elements' outer s, or in no orbital, as between the atoms. At the lowest empty state it is so large that the named shells are a poor description. Most metals' empty p shells aren't projected on, so their neighbours' counts and shares take in part of that weight.", "The d shell of Y is wide enough to take in part of the neighbours' states, so its weight in the filled states can be too high.", "These states are calculated without spin–orbit coupling, which would split Tl 6p.", "The remaining notes are on the crystal's structure and ground state.", "The gap in r²SCAN is typically 20 to 30% too narrow, by our tests."], "structure": {"cell": {"a": 5.967, "b": 10.334, "c": 6.512, "beta": 107.73}, "sites": [["K", "2a", 0, 0, 0], ["K", "4g", 0, 0.3372, 0], ["Tl", "2d", 0, 0.5, 0.5], ["Y", "4h", 0, 0.1669, 0.5], ["O", "4i", 0.2237, 0, 0.6914], ["O", "8j", 0.2341, 0.3299, 0.6923]], "relaxed_in": "r²SCAN", "starting_structure": "a calculated one from the Alexandria database"}, "values": {"filled_shells": {"K 3p": {"electrons_per_atom": 6.0, "centre_eV": -12.1, "lower_mark_eV": -12.5, "upper_mark_eV": -11.9}, "Tl 6s": {"electrons_per_atom": 0.9, "centre_eV": -4.81, "lower_mark_eV": -9.4, "upper_mark_eV": -4.5}, "Tl 6p": {"electrons_per_atom": 0.7, "centre_eV": -2.11, "lower_mark_eV": -2.5, "upper_mark_eV": -1.3}, "Y 4d": {"electrons_per_atom": 1.2, "centre_eV": -1.71, "lower_mark_eV": -3.5, "upper_mark_eV": -0.7}, "O 2p": {"electrons_per_atom": 5.0, "centre_eV": -1.09, "lower_mark_eV": -2.5, "upper_mark_eV": -0.2}}, "shares_within_0.3_eV_of_the_valence_band_top_percent": {"O 2p": 93, "Y 4d": 1, "the rest": 6}, "shares_within_0.3_eV_of_the_conduction_band_bottom_percent": {"O 2p": 33, "Tl 6s": 27, "Y 4d": 3, "the rest": 36}, "shares_of_the_highest_filled_state_percent": {"O 2p": 94, "the rest": 5}, "shares_of_the_lowest_empty_state_percent": {"O 2p": 29, "Tl 6s": 24, "Y 4d": 3, "the rest": 44}}, "ground_state": {"method": "r²SCAN", "program": "our DFT code", "energy_above_hull_meV_per_atom": 20, "magnetic_order": "none"}, "notes_on_the_results": {"notes": ["The highest energy at which K 3p holds most of the states is −11.80 eV, and the next band begins 2.10 eV above that."]}, "run_times": {"this_property": ["Our DFT code, r²SCAN single point with density of states (12 atoms, 100 k-points, 1,089-point k-mesh for the density of states): 26 s on 16 vCPUs (Intel Xeon)."]}}